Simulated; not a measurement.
{"formula": "Rb2LiNiCl6", "space_group": "P-3m1", "property": "orbital make-up of the electronic states", "method": {"name": "r²SCAN+U+rVV10 (U = 2.4 eV on Ni), with Löwdin's projections of the states", "program": "our DFT code", "known_error": "In our tests on eleven compounds of Cr to Ni, VASP's U, which acts on other orbitals than our DFT code's, gave the d states 1 to 9 points more of the valence edge, in one made the lowest empty state another band's, and moved the d states' centre up by up to 0.4 eV and the anion's p down by up to 0.6 in the five where those were compared, while another choice of orbitals often changes a share by 10 to 60% of itself."}, "notes": ["Our DFT code projects the states on free atoms' orbitals, made orthogonal by Löwdin's method, and our own script averages over energy, so counts and shares are approximate.", "A shell's centre is the mean energy of the middle 80% of its filled states, over all its element's atoms, and its marks are the means around their 10% and 90% points. Its count includes its share of the bonds, so a formally empty shell has one too.", "Energies are from the Fermi level, and states are counted down to −12 eV, or −17 for Rb 4p and Cl 3p. A shell may have gaps between its marks, so its centre is a mean and needn't be a level. Weight in a distant band can pull a mark far out, and the centre too.", "The U lowers the filled states of the shell that it acts on and raises the empty ones, so these figures depend on its size.", "Densities of states are of both spins, and are converged to about 5%, except beside narrow peaks and in dips. Those at the Fermi level are averaged over about 0.1 eV, so beside a steep edge they take in its tail.", "The empty d shell of Rb isn't projected on, though those of Ca, Sr and Ba are. So the other atoms' figures take in part of that weight, and can read up to about a fifth higher than they would beside one of those three.", "The rest of the states lies in shells that aren't named, such as most elements' outer s, or in no orbital, as between the atoms. Most metals' empty p shells aren't projected on, so their neighbours' counts and shares take in part of that weight.", "These states are calculated without spin–orbit coupling, which would split Rb 4p.", "The remaining notes are on the crystal's structure and ground state.", "r²SCAN+U+rVV10 can choose the wrong magnetic order, or give one to a crystal that really has none."], "caution": "The crystal's structure or ground state is in some doubt; see the notes after the results.", "values": {"filled_shells": {"Rb 4p": {"electrons_per_atom": 6.0, "centre_eV": -8.82, "lower_mark_eV": -8.9, "upper_mark_eV": -8.8}, "Ni 3d": {"electrons_per_atom": 8.3, "centre_eV": -3.43, "lower_mark_eV": -4.9, "upper_mark_eV": -1.5}, "Cl 3p": {"electrons_per_atom": 5.6, "centre_eV": -1.75, "lower_mark_eV": -3.7, "upper_mark_eV": -0.6}}, "states_at_the_fermi_level_per_eV_per_atom": 0.24, "mean_states_per_eV_per_atom_in_ranges_from_the_fermi_level": {"−1.5 to 0 eV": 1.12, "−0.3 to 0 eV": 0.24, "0 to 0.3 eV": 0.33, "0 to 1.5 eV": 0.066}, "shares_at_the_fermi_level_percent": {"Cl 3p": 83, "Ni 3d": 16, "the rest": 1}, "states_at_the_fermi_level_per_eV_per_atom_of_its_element": {"Ni 3d": 0.37, "Cl 3p": 0.33}}, "structure": {"cell": {"a": 6.794, "c": 5.929}, "sites": [["Rb", "2d", "1/3", "2/3", 0.257], ["Li", "1a", 0, 0, 0], ["Ni", "1b", 0, 0, 0.5], ["Cl", "6i", 0.1616, 0.8384, 0.7308]], "relaxed_in": "r²SCAN+U+rVV10 (U = 2.4 eV on Ni)", "starting_structure": "a calculated one, made by putting other elements into a structure from the Materials Project or the Crystallography Open Database and relaxing it with the learned potential PET-OMat"}, "ground_state": {"method": "r²SCAN+U+rVV10", "program": "our DFT code", "energy_above_hull_meV_per_atom": 44, "magnetic_order": "ferromagnetic", "kind_of_order_is_decided_in_this_method": false}, "notes_on_the_results": {"notes": ["Within 1.5 eV of the Fermi level the density of states, per eV and atom and averaged over about 0.1 eV, is highest (1.98) at −0.75 eV. It stays above half of that from −2.03 to −0.48 eV, which reaches beyond those 1.5 eV. Within 1.5 eV of the Fermi level it is lowest (0.000) at +1.35 eV.", "The remaining notes are on the crystal's structure and ground state.", "The magnetic order is undecided, since the lowest states are too close to rank with confidence.", "The electrons with a U may settle in several states, and this is the lowest that a search found in this cell.", "The crystal comes out as a metal with its U, which suits insulators: a U favours moments, and an order of charges or orbitals that would open a gap can be missed."]}, "run_times": {"this_property": ["Our DFT code, r²SCAN+U+rVV10 single point with density of states (10 atoms, 6×6×6 k-mesh, 11×11×11 k-mesh for the density of states, spin-polarised): 41 s on 16 vCPUs (Intel Xeon)."]}}